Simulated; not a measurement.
{"formula": "MnV2O4", "space_group": "Fd-3m", "property": "the elastic constants, and the bulk, shear and Young's moduli", "method": {"name": "small strains, starting from the crystal as relaxed in PBE", "program": "our DFT code", "run_in": "PBE", "as_run": ["Our DFT code strained the relaxed crystal, in PBE."], "in_general": "The cell is strained slightly along each independent direction, its atoms are relaxed, and the elastic constants are read from the stresses, in the ground state's own method and magnetic order. The moduli are Hill's means for a dense polycrystal at 0 K. They say how a perfect crystal gives at first, and nothing of when it yields or breaks. Our DFT code, VASP or ABINIT gives the forces and stresses, and our own scripts fit the constants to them. Outside our DFT code they also relax the atoms, and they correct VASP's stress for its cutoff.", "caveats": ["The ground state's runs didn't search the filling of the open d or f shell, so a state of lower energy, perhaps with a gap, may have been missed."]}, "notes": ["Our DFT code strained the relaxed crystal, in PBE."], "values": {"bulk_modulus_in_GPa": 170, "shear_modulus_in_GPa": 33, "Young's_modulus_in_GPa": 92}, "structure": {"origin_choice": 2, "cell": {"a": 8.479}, "sites": [["Mn", "8a", 0.125, 0.125, 0.125], ["V", "16d", 0.5, 0.5, 0.5], ["O", "32e", 0.2613, 0.2613, 0.2613]], "relaxed_in": "PBE", "starting_structure": "a measured one from the Crystallography Open Database"}, "notes_on_the_results": {"notes": ["Elastic constants in GPa (atoms relaxed under strains of about 2%): C₁₁ = 200, C₁₂ = 154, C₄₄ = 41.5.", "A polycrystal, by Hill's mean: bulk modulus 170 GPa, shear modulus 32.5 GPa, Young's modulus 91.7 GPa, Poisson's ratio 0.41."]}, "run_times": {"this_calculation": ["Our DFT code, PBE relaxation in a fixed cell for the elastic constants, 3 runs (14 atoms, 12×12×12 k-mesh, spin-polarised): from 14 s (3 steps) to 6.2 min (5 steps) on 16 vCPUs, summing to 8.6 min."]}}